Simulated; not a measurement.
{"formula": "Y2Au4GaAl3", "space_group": "P-4m2", "property": "electric field gradients and quadrupole couplings", "method": {"name": "r²SCAN", "program": "dft", "known_error": "These runs use's own PAW data, which differ from the ground state's."}, "notes": ["The gradients are for atoms at rest. Vzz is the tensor's principal value of largest size. A coupling is the size of eQVzz/h, for the isotope's tabulated quadrupole moment Q (Stone, IAEA, INDC(NDS)-0833, 2021). A site's number counts its element's sites in the structure's order.", "Spin–orbit coupling is left out, which can move the gradients at and beside Au. In our tests it moved some heavy elements' by next to nothing, and Bi's in Bi₂Se₃ by over half.", "At Y, Ga, Al1 and Al2, a coarser mesh of k-points may change the gradient by up to a quarter, or by 0.04 × 10²¹ V/m² where it is small."], "caution": "Some of these results are doubtful; see the notes after them.", "structure": {"cell": {"a": 4.31, "c": 10.487}, "sites": [["Y", "2g", 0, 0.5, 0.2501], ["Au", "1a", 0, 0, 0], ["Au", "1b", 0.5, 0.5, 0], ["Au", "2g", 0, 0.5, 0.6352], ["Ga", "1c", 0.5, 0.5, 0.5], ["Al", "1d", 0, 0, 0.5], ["Al", "2g", 0, 0.5, 0.8689]], "relaxed_in": "r²SCAN", "starting_structure": "a calculated one from the Alexandria database"}, "values": {"sites": {"Y": {"Vzz_1e21_V_per_m2": 3.42, "asymmetry": 0.3}, "Au1": {"Vzz_1e21_V_per_m2": -10.5, "asymmetry": 0.0, "Vzz_axis": "along c", "isotope": "197Au", "quadrupole_coupling_size_MHz": 138, "highest_NQR_line_MHz": 69.2}, "Au2": {"Vzz_1e21_V_per_m2": -10.9, "asymmetry": 0.0, "Vzz_axis": "along c", "isotope": "197Au", "quadrupole_coupling_size_MHz": 144, "highest_NQR_line_MHz": 71.8}, "Au3": {"Vzz_1e21_V_per_m2": 5.86, "asymmetry": 0.2, "Vzz_axis": "along c (towards a neighbouring Al)", "isotope": "197Au", "quadrupole_coupling_size_MHz": 77.5, "highest_NQR_line_MHz": 39.0}, "Ga": {"Vzz_1e21_V_per_m2": -1.2, "asymmetry": 0.0, "isotope": "69Ga", "quadrupole_coupling_size_MHz": 4.96, "highest_NQR_line_MHz": 2.48}, "Al1": {"Vzz_1e21_V_per_m2": -0.99, "asymmetry": 0.0, "isotope": "27Al", "quadrupole_coupling_size_MHz": 3.52, "highest_NQR_line_MHz": 1.06}, "Al2": {"Vzz_1e21_V_per_m2": -0.24, "asymmetry": 0.06, "isotope": "27Al", "quadrupole_coupling_size_MHz": 0.866, "highest_NQR_line_MHz": 0.26}}}, "ground_state": {"method": "r²SCAN", "program": "dft", "energy_above_hull_meV_per_atom": 9, "magnetic_order": "none"}, "notes_on_the_results": {"notes": ["At Au2, a coarser mesh of k-points changes the gradient by 5%.", "By Löwdin's projections in the DFT code, Au1's d orbitals hold 9.60 electrons, and dxy + dx²−y² − (dxz + dyz)/2 − dz² is +0.02, with z along the axis of Vzz; Au2's d orbitals hold 9.59 electrons, and dxy + dx²−y² − (dxz + dyz)/2 − dz² is +0.02, with z along the axis of Vzz; Au3's d orbitals hold 9.53 electrons, and dxy + dx²−y² − (dxz + dyz)/2 − dz² is 0.00, with z along the axis of Vzz. These counts move charge from anions to cations, so they compare only between sites with like neighbours, and to about 0.03 electron. A positive imbalance makes Vzz more positive, but uneven p orbitals, which aren't counted, often outweigh it.", "The gradient at Au1, Au2 and Au3 is less sure than the known error says. Those of linear gold(I) were 11 to 38% too small, and those of square-planar gold(III) up to 1.9 mm/s off, most of all where the measured one is near zero."]}, "run_times": {"this_property": ["r²SCAN single point with electric field gradients (10 atoms, 2,000 k-points): 3.3 min on 4 vCPUs (Intel Xeon).", "r²SCAN single point with electric field gradients on a coarser k-mesh as a check (10 atoms, 968 k-points): 90 s on 4 vCPUs (Intel Xeon).", "r²SCAN single point (10 atoms, 432 k-points): 34 s on 4 vCPUs (AMD EPYC).", "Together these used 21 vCPU-minutes."]}}